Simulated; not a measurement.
{"formula": "Cu3Ag", "space_group": "Pmmm", "property": "plasma frequency and Fermi velocity", "method": {"name": "r²SCAN", "program": "The DFT code and BoltzTraP2 26.3.1", "known_error": "In our tests on 28 metals, its plasma frequencies missed the measured ones by 13% in the median and were mostly too high, most of all in the magnets Fe and FeSn, at 1.7 and 2.6 times the measured."}, "notes": ["BoltzTraP2 interpolated the bands from 620 irreducible k-points. The sums over the Fermi surface are at 300 K, without spin–orbit coupling. The plasma frequency is Drude's, unscreened. All electrons are taken to have one mean free path λ, which isn't calculated. Correlations that make electrons heavier are left out."], "caution": "The crystal's structure or ground state is in some doubt; see the notes after the results.", "structure": {"cell": {"a": 2.708, "b": 3.484, "c": 5.496}, "sites": [["Cu", "1a", 0, 0, 0], ["Cu", "2t", 0.5, 0.5, 0.2251], ["Ag", "1c", 0, 0, 0.5]], "relaxed_in": "r²SCAN", "starting_structure": "a calculated one from the Open Quantum Materials Database"}, "values": {"plasma_frequency_eV": 8.49, "rms_fermi_velocity_1e5_m_per_s": 11.5, "resistivity_times_mean_free_path_1e-16_ohm_m2": 8.06, "lowest_plasma_frequency_eV": 8.24, "highest_plasma_frequency_eV": 8.69, "resistivity_times_mean_free_path_along_best_axis_1e-16_ohm_m2": 7.76, "resistivity_times_mean_free_path_along_worst_axis_1e-16_ohm_m2": 8.26}, "ground_state": {"method": "r²SCAN", "program": "dft", "energy_above_hull_meV_per_atom": 90, "magnetic_order": "none"}, "notes_on_the_results": {"notes": ["The plasma frequency is 8.69 eV along b, 8.54 along c and 8.24 along a, with a root mean square of 8.49. On their own k-mesh, these sums have 0.27 states per eV and atom at the Fermi level.", "The resistivity times λ is 7.76 × 10⁻¹⁶ Ω m² along b, 8.18 along c and 8.26 along a, with a harmonic mean of 8.06.", "The remaining notes are on the crystal's structure and ground state.", "Another structure of this formula, one from OQMD in space group P4/nmm, lies 32 meV per atom below the crystal."]}, "run_times": {"this_property": ["r²SCAN single point with band energies, 3 runs (4 atoms, 800 k-points): from 11 s (bands at 230 k-points) to 13 s (bands at 620 k-points) on 4 vCPUs (AMD EPYC), summing to 35 s.", "BoltzTraP2, band interpolation and Boltzmann transport, 2 runs (4 atoms, 4 bands): 7 s (230 irreducible k-points) and 8 s (620 irreducible k-points) on 4 vCPUs (Intel Xeon).", "Together these used 3.3 vCPU-minutes."]}}